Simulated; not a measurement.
{"formula": "Mn5Ge", "space_group": "Cmmm", "property": "magnetic ground state among collinear orders", "method": {"name": "r²SCAN", "program": "dft", "known_error": "On metals of V to Ni other than oxides and halides in our tests, it told rightly whether a magnet has a net moment or is an antiferromagnet in 82 of 96, made strong magnets' net moments 14% too large on average, and gave moments to 13 of 22 that have no magnetic order. Its competing phases and elements may have used one too. Put on one zero, their energies agreed within 0.13 meV per atom in nine of ten, but about one magnetic run in fifty ended in another state."}, "notes": ["The moments are spins alone, and a site's is that within a sphere whose radius is about 0.4 of its atom's shortest bond.", "A label such as Mn1 counts that element's sites, in the structure's order.", "Moments that are too large can reverse the polarisation's sign, as they do in iron.", "In our tests r²SCAN made most magnetic metals' net moments too large, a few by over half. A weak moment can be several times too large, and even a large one may not be real.", "r²SCAN's large moments on Mn made several metals' volumes over 5% too large in our tests."], "caution": "Some of these results are doubtful; see the notes after them.", "values": {"magnetic_order": "ferrimagnetic", "kind_of_order_is_decided_in_this_method": false, "net_moment_μB_per_formula_unit": 2.4, "magnetisation_T": 0.33, "site_moments_μB": {"Mn1": 3.34, "Mn2": [3.28, -3.72], "Mn3": [3.29, -3.72], "Ge": -0.05}, "spin_polarisation_at_fermi_level_percent": -2, "list_of_orders": [{"order": "spins opposed in all of the Mn1–Mn3 pairs at 2.67 Å, all of the Mn2–Mn3 pairs at 2.68 Å and all of the Mn2–Mn2 pairs at 2.69 Å", "energy_meV_per_magnetic_atom": -16.9}, {"order": "the ground state's order (spins opposed in half of the Mn1–Mn3 pairs at 2.67 Å, all of the Mn2–Mn3 pairs at 2.68 Å and all of the Mn2–Mn2 pairs at 2.69 Å)", "energy_meV_per_magnetic_atom": -15.9}, {"order": "spins opposed in all of the Mn1–Mn3 pairs at 2.67 Å, none of the Mn2–Mn3 pairs at 2.68 Å and none of the Mn2–Mn2 pairs at 2.69 Å", "energy_meV_per_magnetic_atom": 0}]}, "structure": {"cell": {"a": 3.9, "b": 11.036, "c": 3.883}, "sites": [["Mn", "2a", 0, 0, 0], ["Mn", "4i", 0, 0.3343, 0], ["Mn", "4j", 0, 0.1675, 0.5], ["Ge", "2c", 0.5, 0, 0.5]], "relaxed_in": "r²SCAN", "starting_structure": "a calculated one from the Alexandria database"}, "ground_state": {"method": "r²SCAN", "program": "dft", "energy_above_hull_meV_per_atom": 23}, "notes_on_the_results": {"notes": ["By their coarse meshes of k-points, the list's energies can be several meV off.", "The polarisation is averaged over about 0.1 eV, and is negative since it favours the minority spin.", "The magnetic order is undecided, since the runs disagree on how the lowest states rank. One of them has a net moment of 3.0 μB per formula unit, and the values are for another. Spins are opposed in all of the Mn3–Mn3 pairs at 2.67 Å and in half of the Mn1–Mn2 pairs at 2.67 Å.", "This is the lowest state found from 35 collinear starts. The list's distances and energies, per Mn, are from rougher runs with fewer k-points, on the structure relaxed from parallel spins. With the two compared states relaxed and with the full k-points, this state lies 27 meV per Mn below the state that parallel spins led to. The order that is lowest in the list ends 1.3 meV per Mn above this one. Some spins of a parallel start turned over by themselves, so there is no relaxed parallel state to compare with. The list leaves out further states, from +34 up.", "In its magnetic order, a distortion shifts atoms by up to 0.08 Å, which is averaged out in the structure that is given."]}}